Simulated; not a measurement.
{"formula": "Cu2V2O7", "space_group": "Fdd2", "property": "vacancy", "of": {"defect": "V vacancy", "charge": 0}, "method": {"name": "r²SCAN supercell, relaxed in a fixed cell", "program": "dft", "known_error": "In 25 pure metals the vacancy's energy was 0.3 eV from the measured one on average and up to 1.1 eV off, and five vacancies other than O's in compounds with a gap were 0.2 to 1.1 eV too low; no alloy or metallic compound was checked, and of magnetic compounds only two oxides, whose O vacancies were 0.3 and 0.9 eV too high."}, "notes": ["Those differ slightly, which adds to the error of any difference between the runs, and can by itself fail a check.", "It is in an antiferromagnetic supercell of 88 atoms that repeats every 10.7 Å.", "In the compound the chemical potential of V is at most its element's, and wherever it is lower, the vacancy costs less by as much.", "Only the neutral defect was calculated, though in a crystal with a gap a charged one may cost less.", "The remaining notes are on the crystal's structure and ground state.", "A real form can lie above another if it is made at high pressure or temperature. DFT can also misrank two forms, as r²SCAN puts rutile above anatase, and hcp Co above bcc.", "r²SCAN can choose the wrong magnetic order, or give one to a crystal that really has none."], "caution": "The crystal's structure or ground state is in some doubt; see the notes after the results.", "values": {"formation_energy_with_its_atom_put_in_its_element_eV": 11.24, "the_same_with_no_atom_moved_eV": 15.41, "element_as": "bcc V (space group Im-3m)", "change_of_net_moment_muB": 1.0}, "structure": {"cell": {"a": 8.594, "b": 20.524, "c": 6.371}, "sites": [["Cu", "16b", 0.1184, 0.0851, 0], ["V", "16b", 0.0958, 0.3002, 0.7309], ["O", "8a", 0, 0, 0.3985], ["O", "16b", 0.0562, 0.248, 0.2713], ["O", "16b", 0.0586, 0.3563, 0.5279], ["O", "16b", 0.0987, 0.0883, 0.7036]], "relaxed_in": "r²SCAN", "starting_structure": "a measured one from the Crystallography Open Database"}, "ground_state": {"method": "r²SCAN", "program": "dft", "energy_above_hull_meV_per_atom": 8, "magnetic_order": "antiferromagnetic"}, "notes_on_the_results": {"notes": ["Relaxing moves the nearest atoms: 4 O by between 0.70 Å inwards and 0.18 Å outwards. That counts only the distance from the site, and the whole move is up to 1.45 Å. The distances that shorten by 0.4 Å or more, to under 3.6 Å, are 1 O–O from 2.77 to 1.20 Å, 2 Cu–O from 2.55 to 1.97 Å, 1 Cu–O from 3.18 to 2.02 Å, 1 Cu–V from 3.81 to 3.24 Å, 1 Cu–V from 4.06 to 3.31 Å, 1 Cu–V from 3.81 to 3.40 Å and 12 more, which may include new bonds. Further out, 2 Cu move by 0.7 to 0.9 Å.", "The crystal's gap in r²SCAN is 1.38 eV, and the vacancy leaves no level deep in it, and no free electrons or holes. Its empty levels lie down to about 0.2 eV under the conduction band, and its filled levels lie up to about 0.3 eV above the valence band.", "A learned potential (PET-OMat) gave DFT its first guess. It also pushed the atoms around this vacancy to look for other minima, and the lowest that it reached in that way led DFT to the form that counts. Such a search can miss a still lower one. Six further starting structures for DFT had a new bond or two between the vacancy's anions. Those gave no clearly lower form. Also relaxed: the same site from a starting structure with bonded anions, 0.03 eV higher (its largest move is O's 1.59 Å and its shortest new contact is O–O at 1.21 Å); the same site from a starting structure with bonded anions, 0.25 eV higher (its largest move is O's 1.46 Å and its shortest new contact is O–O at 1.20 Å); the same site from a starting structure with bonded anions, 0.37 eV higher (its largest move is O's 1.73 Å, its shortest new contact is O–O at 1.27 Å and its highest filled level lies about 0.8 eV above the valence band); the same site from a starting structure with bonded anions, 0.42 eV higher; the same site from a starting structure with bonded anions, 1.58 eV higher; the same site from a starting structure with bonded anions, 2.57 eV higher; the same site from the undistorted crystal, 3.25 eV higher.", "The remaining notes are on the crystal's structure and ground state.", "The crystal lies 8 meV per atom above another structure of this formula, a measured one (COD 9009357) in space group C2/c.", "Without a U, the gap in r²SCAN of a compound with moments on an open d shell can be several times too narrow."]}, "run_times": {"this_property": ["The learned potential PET-OMat, relaxations of a supercell with a vacancy (87 atoms, 1 defect position): 3.9 min on 16 vCPUs (Intel Xeon).", "r²SCAN relaxation in a fixed cell, 8 runs (9 k-points, spin-polarised): from 3.1 min (88 atoms, 9 steps) to 14 min (87 atoms, 28 steps) on 16 vCPUs (AMD EPYC), summing to 55 min.", "r²SCAN single point, 2 runs (spin-polarised): 25 s (22 atoms, 72 k-points) and 3.3 min (87 atoms, 18 k-points) on 16 vCPUs (AMD EPYC).", "r²SCAN single point (22 atoms, 36 k-points, spin-polarised): 37 s on 4 vCPUs (AMD EPYC).", "r²SCAN single point, 2 runs (87 atoms, spin-polarised): 6.1 min (9 k-points) and 11 min (18 k-points) on 16 vCPUs (AMD EPYC).", "r²SCAN relaxation in a fixed cell, with its SCF unconverged (87 atoms, 9 k-points, spin-polarised): 18 min on 16 vCPUs (AMD EPYC).", "r²SCAN relaxation in a fixed cell (87 atoms, 9 k-points, spin-polarised, 15 steps): 2.0 h on 32 vCPUs (AMD EPYC).", "Together these used 91 vCPU-hours.", "Its runs, timed or not, include those on the perfect crystal, but not any shared ones behind its element's energy."]}}